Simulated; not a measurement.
{"formula": "Na2Li3CuO4", "space_group": "C2/m", "property": "effective masses", "method": {"name": "r²SCAN without spin–orbit coupling or phonons, as the bare bands' conductivity masses, averaged over each edge's carriers at 300 K", "program": "The DFT code and BoltzTraP2 26.3.1", "known_error": "We have no test on the edges of a gap that may lie between d levels, whose masses depend strongly on the functional."}, "notes": ["A carrier's mass is the harmonic mean over directions.", "The distance to the next band is the least at one k-point, among the states within 0.1 eV of the edge.", "Coordinates of k are in the reciprocal axes of the conventional cell.", "The remaining notes are on the crystal's structure and ground state.", "In our tests on oxides and fluorides of Cu or Ag that is beyond divalent, the gap in r²SCAN was typically 45 to 65% narrower than HSE06's, which may itself be too wide."], "caution": "Some of these results are doubtful; see the notes after them.", "structure": {"cell": {"a": 4.805, "b": 9.488, "c": 5.108, "beta": 110.53}, "sites": [["Na", "4g", 0, 0.3146, 0], ["Li", "2a", 0, 0, 0], ["Li", "4h", 0, 0.2135, 0.5], ["Cu", "2d", 0, 0.5, 0.5], ["O", "8j", 0.2429, 0.1361, 0.2884]], "relaxed_in": "r²SCAN", "starting_structure": "a calculated one, made by putting other elements into a structure from the Materials Project or the Crystallography Open Database and relaxing it with the learned potential PET-OMat"}, "values": {"electron_mass_mₑ": 1.8, "electron_masses_by_direction_mₑ": {"at 7° from [101]": 0.96, "along b": 2.1, "at 4° from [10−1]": 7.1}, "electron_density_of_states_mass_mₑ": 2.4, "effective_density_of_conduction_states_at_300_K_per_cm3": 9e+19, "conduction_bottom_at": "zone-boundary point k = (0, 1, 0.5)", "distance_to_the_next_conduction_band_eV": 2.94, "hole_mass_mₑ": 2.7, "hole_masses_by_direction_mₑ": {"at 5° from [101]": 1.3, "along b": 3.2, "at 9° from [10−1]": 24}, "hole_density_of_states_mass_mₑ": 5.6, "effective_density_of_valence_states_at_300_K_per_cm3": 3.3e+20, "valence_top_at": "zone-boundary point k = (0, 1, 0)", "distance_to_the_next_valence_band_eV": 0.19}, "ground_state": {"method": "r²SCAN", "program": "dft", "energy_above_hull_meV_per_atom": 43, "magnetic_order": "none"}, "notes_on_the_results": {"notes": ["The gap of these bands, 1.35 eV, is well under HSE06's with spin–orbit coupling, 2.58, but HSE06 can overstate the gaps of such compounds, so either may be the nearer."]}, "run_times": {"this_property": ["r²SCAN single point with band energies, 2 runs (10 atoms, 80 k-points): 5 s (bands at 1 k-point) and 9 s (bands at 159 k-points) on 4 vCPUs.", "r²SCAN single point with band energies, 4 runs (10 atoms, 80 k-points): from 6 s (bands at 299 k-points) to 10 s (bands at 320 k-points) on 16 vCPUs (Intel Xeon), summing to 32 s.", "BoltzTraP2, band interpolation and Boltzmann transport (10 atoms, 4 bands, 667 irreducible k-points): 10 s on 4 vCPUs (AMD EPYC).", "Together these used 10 vCPU-minutes."]}}